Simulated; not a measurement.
{"material": "amorphous Si₅₃Al₃₃Mg₁₄ oxide", "family": "silicate glasses and oxynitrides", "design": {"base": "Si", "second": "Al", "second_percent": 33, "third": "Mg", "third_percent": 14, "fourth": null, "fourth_percent": 0, "nitrogen": 0}, "nominal_atomic_percent": {"Al": 12.24, "Mg": 5.19, "O": 62.89, "Si": 19.67}, "method": "One cell of this glass, which learned potentials quenched from the melt and DFT then relaxed. One cell's values scatter about the glass's. Springs kept the hot anions from pairing. So fast a quench leaves more disorder than a real glass has, and the composition may really crystallise or unmix. VASP then calculated the cells in r²SCAN+rVV10 at one k-point, without spin. A cell counts as relaxed if no force is over 0.15 eV/Å. A learned potential proposes how the ions follow a strain or a field, and directions in which it slides are pinned. That can leave one cell's modulus a fifth too high. The moduli are Voigt's averages, an upper bound. Neighbours are counted within 1.32 times the cation's usual distance to its three nearest anions, and their means are over the cations. The mean bond length averages each kind of bond's median. The formation energy is from the elements' crystals and molecules, whose runs had their own cutoff and k-meshes, with no correction. The electrons' responses are plain r²SCAN's. The spectrum is of independent electrons on a finer mesh, with the empty bands raised by HSE06's shift. Tauc's line is fitted where α is 30,000 to 200,000 per cm, and no gap is given where it ends well below the cells' lowest transitions. The index is at 633 nm, from ε∞ in a finite field, with that spectrum's dispersion.", "check_against_measurements": {"summary": "Against measurements on dense films and bulk glasses of oxides and oxynitrides, this method's mean error, and its root-mean-square error in a change, were: density 1% low and 5% (45 cases); Young's modulus 18% low and 21% (29 cases); index 1% high and 3% (34 cases); dielectric constant κ 3% low and 37% (76 cases); Tauc gap 13% low and 23% (31 cases, and 1 with no value). Over amorphous materials of all sorts, they were 1% high and 2% for 50 bond lengths, and 1% high and 13% for 53 coordination numbers. No formation energy or thermal conductivity was compared.", "properties": {"density": {"bar": "met", "least_change_taken_as_resolved": "12%"}, "Young's modulus": {"bar": "missed, with an error in a change of 21% (23% among films), against a bar of 11% and 64% for predicting no change", "least_change_taken_as_resolved": "26%"}, "refractive index": {"bar": "missed, with an error in a change of 4.1% among films, against a bar of 3.5% and 19% for predicting no change", "least_change_taken_as_resolved": "7%"}, "dielectric constant κ": {"bar": "missed, with an error in a change of 37% (45% among films), against a bar of 15% and 90% for predicting no change", "least_change_taken_as_resolved": "57%"}, "Tauc gap": {"bar": "missed, with an error in a change of 23%, against a bar of 9% and 39% for predicting no change", "least_change_taken_as_resolved": "26%"}, "mean bond length": {"bar": "missed, with an error in a change of 2.7% among films, against a bar of 2% and 22% for predicting no change", "least_change_taken_as_resolved": "4%"}, "mean coordination number": {"bar": "missed, with an error in a change of 13% (15% among films), against a bar of 10% and 69% for predicting no change", "least_change_taken_as_resolved": "17%"}}}, "atoms_in_the_cell": {"Al": 12, "Mg": 5, "O": 61, "Si": 19}, "density_g_per_cm3": 2.511, "youngs_modulus_gpa": 90.709, "mean_coordination": 4.25, "mean_bond_length_angstrom": 1.751, "formation_energy_ev_per_atom": -3.02, "bulk_modulus_gpa": 58.945, "shear_modulus_gpa": 36.473, "failures": [], "structure_from_the_learned_potential": {"cubic_cell_side_angstrom": 10.926, "positions_angstrom": {"Al": [[2.442, 8.952, 1.312], [5.9, 2.095, 5.554], [8.834, 9.876, 0.185], [10.485, 10.912, 4.079], [3.781, 9.488, 9.308], [6.568, 4.4, 7.729], [8.344, 2.576, 9.532], [7.158, 6.799, 5.985], [1.603, 3.787, 2.269], [8.696, 10.886, 8.483], [0.97, 5.494, 0.267], [6.047, 6.383, 2.865]], "Mg": [[8.97, 4.996, 2.053], [4.569, 3.226, 3.155], [6.144, 4.73, 10.807], [7.04, 7.721, 0.614], [5.875, 9.75, 7.308]], "O": [[6.254, 3.473, 4.358], [3.112, 7.859, 2.532], [9.337, 1.496, 7.913], [7.628, 4.854, 6.289], [2.835, 0.128, 5.862], [4.454, 5.606, 3.008], [6.25, 8.151, 2.935], [7.805, 10.23, 7.098], [7.023, 9.645, 10.868], [2.845, 4.168, 7.785], [9.872, 6.912, 3.096], [9.517, 9.876, 9.549], [5.633, 0.987, 0.448], [9.465, 2.917, 1.675], [7.482, 0.885, 9.458], [0.639, 1.323, 1.19], [8.9, 4.269, 4.057], [8.918, 0.411, 1.092], [5.215, 3.484, 1.356], [9.959, 9.31, 3.815], [2.12, 5.455, 1.811], [1.887, 6.446, 7.033], [6.12, 8.256, 5.684], [7.122, 5.847, 1.568], [2.291, 6.024, 4.395], [0.039, 5.224, 5.609], [10.377, 2.762, 5.771], [9.998, 2.457, 10.098], [0.438, 7.716, 5.216], [9.825, 0.192, 5.802], [3.49, 1.757, 7.969], [3.293, 8.765, 10.755], [4.701, 9.904, 4.185], [10.324, 6.039, 0.846], [7.105, 1.891, 2.379], [0.41, 3.826, 3.467], [9.299, 1.134, 3.593], [0.807, 3.756, 0.668], [2.566, 10.256, 8.351], [2.622, 10.633, 1.775], [6.156, 6.235, 7.549], [3.783, 6.258, 8.921], [0.742, 8.273, 1.323], [7.329, 3.059, 0.051], [1.391, 5.664, 9.563], [1.096, 0.605, 3.698], [5.185, 10.618, 9.164], [4.886, 8.406, 8.313], [6.858, 5.966, 4.346], [8.98, 8.314, 1.005], [7.582, 1.636, 5.713], [5.373, 0.396, 6.267], [0.965, 1.183, 7.259], [8.737, 7.469, 5.523], [7.881, 3.975, 8.697], [5.339, 3.274, 6.812], [6.063, 6.671, 10.145], [5.175, 3.909, 9.092], [4.517, 1.683, 4.401], [2.657, 2.423, 2.468], [7.369, 10.174, 4.477]], "Si": [[7.418, 4.476, 4.751], [10.419, 1.499, 6.741], [1.206, 6.353, 5.578], [3.0, 6.358, 2.957], [4.154, 3.23, 8.011], [1.813, 0.954, 2.303], [6.128, 9.097, 4.268], [2.475, 0.592, 7.401], [5.238, 6.909, 8.773], [2.427, 5.645, 8.339], [8.668, 1.519, 2.214], [10.423, 3.983, 4.749], [4.242, 0.234, 5.099], [8.063, 0.119, 5.674], [10.658, 2.503, 0.579], [6.281, 2.339, 1.044], [9.903, 7.863, 4.495], [10.285, 7.534, 1.591], [6.282, 0.044, 10.252]]}}, "structure_relaxed_by_dft": {"cubic_cell_side_angstrom": 10.894, "positions_angstrom": {"Al": [[2.449, 8.921, 1.318], [5.878, 2.09, 5.523], [8.806, 9.836, 0.19], [10.474, 10.892, 4.07], [3.761, 9.447, 9.281], [6.556, 4.387, 7.703], [8.324, 2.553, 9.491], [7.137, 6.789, 5.971], [1.598, 3.779, 2.258], [8.668, 10.838, 8.452], [0.97, 5.479, 0.267], [6.024, 6.351, 2.856]], "Mg": [[8.934, 4.965, 2.02], [4.543, 3.248, 3.149], [6.135, 4.707, 10.768], [7.012, 7.698, 0.632], [5.844, 9.714, 7.27]], "O": [[6.223, 3.471, 4.335], [3.123, 7.843, 2.54], [9.283, 1.495, 7.889], [7.619, 4.829, 6.273], [2.818, 0.116, 5.853], [4.436, 5.569, 3.008], [6.223, 8.119, 2.899], [7.771, 10.201, 7.066], [6.997, 9.607, 10.84], [2.839, 4.156, 7.737], [9.854, 6.892, 3.108], [9.489, 9.835, 9.521], [5.604, 0.978, 0.457], [9.444, 2.906, 1.668], [7.455, 0.874, 9.43], [0.649, 1.307, 1.191], [8.872, 4.26, 4.032], [8.894, 0.396, 1.103], [5.198, 3.483, 1.348], [9.928, 9.301, 3.79], [2.114, 5.448, 1.8], [1.897, 6.451, 7.013], [6.085, 8.237, 5.651], [7.103, 5.815, 1.565], [2.277, 6.005, 4.386], [0.025, 5.233, 5.594], [10.336, 2.769, 5.764], [9.973, 2.42, 10.061], [0.446, 7.731, 5.213], [9.801, 0.187, 5.791], [3.479, 1.743, 7.955], [3.294, 8.714, 10.729], [4.678, 9.887, 4.14], [10.296, 6.016, 0.858], [7.081, 1.882, 2.387], [0.42, 3.807, 3.464], [9.285, 1.146, 3.598], [0.809, 3.743, 0.659], [2.537, 10.211, 8.337], [2.646, 10.602, 1.774], [6.143, 6.216, 7.522], [3.776, 6.222, 8.907], [0.749, 8.254, 1.334], [7.318, 3.034, 0.054], [1.378, 5.635, 9.529], [1.121, 0.617, 3.701], [5.158, 10.582, 9.13], [4.86, 8.374, 8.278], [6.835, 5.957, 4.339], [8.949, 8.282, 1.017], [7.56, 1.638, 5.681], [5.358, 0.396, 6.231], [0.954, 1.193, 7.252], [8.706, 7.47, 5.516], [7.86, 3.971, 8.687], [5.328, 3.263, 6.786], [6.053, 6.651, 10.119], [5.165, 3.887, 9.072], [4.479, 1.693, 4.385], [2.666, 2.428, 2.453], [7.347, 10.145, 4.433]], "Si": [[7.395, 4.464, 4.736], [10.378, 1.503, 6.726], [1.199, 6.358, 5.568], [2.989, 6.34, 2.954], [4.144, 3.215, 7.984], [1.834, 0.956, 2.298], [6.1, 9.074, 4.229], [2.457, 0.584, 7.39], [5.223, 6.883, 8.748], [2.418, 5.626, 8.309], [8.645, 1.514, 2.216], [10.389, 3.985, 4.735], [4.213, 0.237, 5.069], [8.038, 0.117, 5.637], [10.637, 2.485, 0.572], [6.26, 2.33, 1.048], [9.876, 7.86, 4.492], [10.26, 7.511, 1.602], [6.253, 0.038, 10.224]]}}, "run_times": ["melt and quench on the learned potential PET-MAD-S 1.6 (with VASP's single points, to correct its pressure), 6 runs (97 to 100 atoms): 5,001 to 7,138 s each on 4 vCPUs (AMD EPYC).", "r²SCAN+rVV10 relaxation in VASP, 6 runs (97 to 100 atoms): 195 to 387 s each on 16 vCPUs (AMD EPYC, Intel Xeon).", "r²SCAN response to a field in VASP, 4 runs (97 to 100 atoms): 405 to 1,114 s each on 16 vCPUs (AMD EPYC, Intel Xeon).", "r²SCAN response to a field in VASP (again, by damped steps, as the Born charges had missed their sum rule) (100 atoms): 1,058 s on 16 vCPUs (Intel Xeon).", "r²SCAN+rVV10 force constants in VASP, 4 runs (97 to 100 atoms): 223 to 384 s each on 16 vCPUs (AMD EPYC, Intel Xeon).", "r²SCAN+rVV10 elastic constants in VASP, 6 runs (97 to 100 atoms): 590 to 963 s each on 16 vCPUs (AMD EPYC, Intel Xeon).", "HSE06 levels in VASP, 4 runs (97 to 100 atoms): 101 to 153 s each on 16 vCPUs (AMD EPYC, Intel Xeon).", "r²SCAN optical spectrum in VASP, 4 runs (97 to 100 atoms): 390 to 516 s each on 16 vCPUs (AMD EPYC, Intel Xeon)."]}